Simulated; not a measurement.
{"material": "amorphous Ga₃₈Bi₃₆Te₂₆ oxide", "nominal_atomic_percent": {"Bi": 13.69, "Ga": 14.45, "O": 61.98, "Te": 9.89}, "how_its_cells_were_made": "The learned potential PET-MAD-S 1.6 cooled 6 melts of about 100 atoms (starting temperature 3400 to 4200 K) at 74 to 93 K/ps, with its pressure corrected to DFT's, to 45% of their starting temperature, and then to 300 K in a few ps. VASP, in r²SCAN+rVV10 without spin, then relaxed each glass's atoms and volume at 0 K. Springs kept the hot anions from pairing. So fast a quench leaves more disorder than a real glass has, and the composition may really crystallise or unmix.", "cell": "Number 2 of 6. One cell's values scatter about the glass's.", "atoms_in_the_cell": {"Bi": 13, "Ga": 15, "O": 62, "Te": 10}, "structure": {"method": "A learned potential's quench, last relaxed in r²SCAN+rVV10 by our DFT code.", "cubic_cell_side_angstrom": 11.424, "positions_angstrom": {"Bi": [[8.38, 0.54, 6.0], [9.79, 5.26, 4.04], [6.27, 0.99, 9.67], [1.51, 7.39, 6.02], [4.81, 6.39, 10.88], [2.98, 10.08, 0.64], [2.3, 2.67, 4.41], [5.61, 0.96, 3.22], [9.8, 2.57, 9.52], [0.64, 1.86, 0.86], [1.81, 0.89, 9.1], [1.76, 4.34, 9.82], [9.76, 10.43, 9.61]], "Ga": [[5.81, 8.49, 2.96], [7.55, 4.85, 10.21], [10.5, 1.33, 3.39], [7.6, 3.79, 1.49], [7.44, 6.82, 1.5], [8.42, 0.81, 1.07], [10.33, 5.08, 0.66], [4.34, 9.91, 4.93], [8.44, 7.39, 9.64], [10.6, 2.77, 6.41], [4.84, 0.9, 6.43], [9.95, 8.26, 0.68], [8.88, 9.73, 3.21], [10.33, 5.3, 7.79], [5.32, 3.74, 8.32]], "O": [[8.94, 7.04, 4.84], [5.59, 7.31, 1.57], [2.94, 0.58, 7.0], [2.05, 7.84, 8.23], [7.63, 8.4, 2.68], [6.64, 6.45, 9.7], [11.17, 3.6, 8.16], [1.97, 10.6, 10.26], [8.95, 5.64, 9.05], [5.04, 1.89, 7.99], [5.39, 4.43, 6.61], [10.62, 10.93, 3.47], [6.88, 3.38, 9.31], [11.01, 6.78, 0.19], [8.84, 4.07, 0.04], [8.71, 9.64, 5.06], [10.88, 6.7, 6.67], [5.38, 10.36, 9.19], [5.31, 10.51, 6.44], [9.66, 4.38, 6.23], [7.84, 9.13, 9.32], [4.83, 8.13, 8.01], [10.18, 9.98, 0.14], [11.37, 3.78, 11.04], [0.1, 4.8, 2.1], [8.02, 11.22, 2.52], [10.26, 8.11, 9.41], [10.36, 8.7, 2.45], [4.02, 0.51, 4.72], [9.67, 2.02, 4.82], [6.62, 5.12, 0.59], [4.79, 10.02, 3.09], [5.31, 3.16, 3.78], [6.08, 5.66, 4.42], [7.38, 11.38, 7.98], [5.23, 8.17, 4.75], [11.25, 1.08, 10.04], [1.25, 11.09, 1.71], [3.57, 6.31, 5.79], [7.0, 2.07, 1.21], [4.25, 4.57, 9.56], [3.81, 1.6, 2.02], [7.95, 3.96, 3.31], [3.98, 1.43, 10.72], [9.99, 1.75, 1.62], [11.3, 8.99, 5.63], [2.65, 9.53, 5.73], [6.45, 1.51, 5.52], [0.9, 2.18, 5.95], [2.1, 6.14, 10.83], [1.78, 4.7, 4.17], [0.36, 5.9, 9.04], [8.36, 7.58, 0.08], [0.75, 2.11, 3.09], [8.44, 0.53, 10.67], [3.65, 8.49, 10.45], [1.61, 8.6, 1.4], [2.51, 3.52, 0.55], [0.74, 10.91, 7.71], [0.75, 7.05, 3.67], [9.06, 5.91, 1.99], [9.58, 1.57, 7.47]], "Te": [[3.4, 9.18, 8.69], [9.61, 8.24, 6.15], [5.37, 6.56, 6.0], [1.62, 5.79, 2.62], [0.64, 9.63, 2.85], [0.72, 7.45, 10.08], [4.24, 2.76, 0.59], [1.53, 11.17, 6.03], [6.52, 9.56, 7.86], [6.65, 3.83, 4.91]]}}, "density": {"method": "The volume that VASP's r²SCAN+rVV10 gave after the learned potential's quench.", "known_error": "It was 4% from the measured density (root mean square) in 45 oxide glasses and dense films.", "g_per_cm3": 6.72}, "thermal_conductivity": {"method": "Calculated by the harmonic theory of Allen and Feldman, in r²SCAN+rVV10 without spin, by our plane-wave PAW DFT code. That relaxed the cell's atoms again at its volume, to 0.003 eV/Å, and found its force constants by perturbation theory, at 500 eV and Γ. They were interpolated to 4×4×4 wavevectors, with the long-ranged forces of the Born charges. A mode's diffusivity sums its couplings to the others by the heat flux, and we gave that sum's delta function a Gaussian's standard deviation of 0.91 meV, which is four spacings of the lower half of the modes. The modes have Bose–Einstein statistics, and the structure is frozen at every temperature. Anharmonicity, the long free paths of sound waves, any electrons' heat and a film's interfaces are left out.", "known_error": "It usually reads low, and it failed its check on films. For about 55 bulk oxide glasses at room temperature, it gave a median 0.8 of the measured value, and 0.65 to 1.1 for eight in ten. About a quarter of those were measured as diffusivities, which we multiplied by our own heat capacities. For 19 oxide and nitride films the median was 0.8 too, but that range was 0.5 to 1.6, and it predicted the changes between one laboratory's films no better than assuming none. In–Zn and In–Ga–Zn oxides read 0.45 to 0.75, and no oxide of Hf or Zr could be checked. Other temperatures are nearly unchecked, and the cold values can be much lower still, as Si₃N₄'s was at 100 K.", "at_300_k_w_per_m_k": 0.596, "along_x_y_and_z_at_300_k_w_per_m_k": [0.541, 0.643, 0.603], "by_temperature_w_per_m_k": {"100 K": 0.329, "150 K": 0.434, "200 K": 0.508, "250 K": 0.56, "300 K": 0.596, "400 K": 0.639, "500 K": 0.664, "600 K": 0.678}}, "dielectric_response": {"method": "Perturbation theory in r²SCAN+rVV10 by our DFT code, on a shifted 2×2×2 mesh, with the ions' part from the harmonic modes at Γ. One soft mode can dominate that part in a cell.", "known_error": "These weren't themselves checked against measurements. In 356 oxide cells both constants were a median 2% above those of a method in VASP, whose static constant erred by about 25% against measured oxides. That one was 1.6 to 1.8 times too high for five of nine films with much La or Zr, and only 0.4 to 0.6 of the four highest measured constants, those of Nb₂O₅, SrTa₂O₆, LaLuO₃ and a bismuth borate.", "electronic_dielectric_constant": 4.59, "static_dielectric_constant": 23.5, "mean_born_charges_e": {"Bi": 4.21, "Ga": 3.11, "O": -2.3, "Te": 4.13}}, "run_times": ["r²SCAN+rVV10 relaxation, perturbation theory with a field and Allen–Feldman sums in our DFT code (100 atoms): 608 s on 16 vCPUs (AMD EPYC)."]}